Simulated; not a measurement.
{"film": "amorphous In–Ga–Zn oxide (In:Ga:Zn = 2:1:2)", "defect": "one added H", "series": "Added H atoms in amorphous In–Ga–Zn oxide (In:Ga:Zn = 2:1:2), from site to site", "method": "Plane-wave PAW DFT in our DFT code, at the one k-point (¼, ¼, ¼) and at the film's own fixed lattice. r²SCAN found the structures, with the middle of a smooth cutoff at 330 eV in the searches and then at 540 eV. HSE06, DD-PBE0 and HISS are single points at those structures, at 510 eV. DD-PBE0 has 1/ε∞ = 0.265 of exact exchange, by the film's calculated ε∞, and HISS is a double range-separated hybrid. An even number of electrons was relaxed without spin, and then tested for a lower magnetic state in r²SCAN, but in the hybrids only at saddles with a narrow gap. \"HSE06, relaxed\" is no single point, but has each structure converged again in HSE06. At each charge DFT relaxed starting structures about the site, and for a full shell that stayed there a learned potential proposed more. The lowest form at the site was taken, which needn't be the lowest in the cell. Where hops were searched, it then settled, step by step, into any lower minimum that it reaches with its electrons kept, either over less than 0.2 eV or, if that minimum is no hop away, by a way no higher than its lowest hop. Values are for the settled form unless they say otherwise. H was searched throughout one sphere, of radius 3.5 Å about an O, so its forms lie at different places. At +1 it's a hydroxyl. At −1 it was searched as H⁻ on metal, and separately as a hydroxyl beside two electrons that metals trap within 4.2 Å of the H, and a level takes the lower of those in each method unless it says otherwise. That second search mostly began by drawing two metals together as the O between them made way. It had no learned potential, hops or settling, so how fast its form arises is unknown, and charge 0 wasn't started from it. A formation energy has the Fermi level at the conduction edge, counts O from ½O₂ and H from ½H₂ at rest, and has Kumagai and Oba's correction for a charge's images. A level (q/q′) is the Fermi level at which those charges tie. Levels are counted from the same method's conduction edge in the perfect cell, with its atoms at rest, so a negative one is in the gap and a positive one in the band. That edge is at Γ, from a 2×2×2 mesh. Electrons that spread over more than a quarter of the atoms are the band's, and give no value. Atoms' shares and charges, lengths and harmonic wavenumbers are r²SCAN's. A free energy adds the ideal gas and three modes for each atom that comes or goes, and no other change in the film's vibrations or edges. To see whether the glass itself had relaxed, each full shell's form was undone, with any missing O put back in the best of up to 25 holes. A form one hop away wasn't, and may include such a gain. It's the end of one of the lowest few hops, and others may end lower. In, Ga and Zn count as bonded to O within 2.65, 2.35 and 2.5 Å, and to H within 2.45, 2.2 and 2.25. A bond to O is broken or made if it passes that by 0.15 Å on both sides. Coordinates are in Å from the O, the vacant site, the H or the middle of two H.", "film's_making": "The film is modelled by 7 cubic, periodic and stoichiometric cells of 161 atoms, with no surface and no hydrogen of their own. A learned potential cooled each from a melt, at 10 K/ps from 1,900 to 700 K, at no pressure. 1 more of this film's cells was dropped for beginning to crystallise. r²SCAN relaxed the cells to zero pressure, though a cube keeps a shear stress of about 1 GPa, and aged them: it put a vacancy (neutral, and +2) or a proton at each O, or a hydride beside each metal atom, relaxed, undid that and relaxed again, and kept any form that was over 0.04 eV lower with no O–O or metal–metal bond. A wider search can still find lower ones. A sputtered or ALD film isn't made so, and its structure may differ.", "known_errors": "At 34 sites r²SCAN's search was repeated with twice the effort and another seed. Of their 60 forms, 49 kept their energy within 0.05 eV. Seven came out lower, by up to 0.4 eV (about 30% of r²SCAN's gap), and four higher, by up to 0.75. Forms in five compositions were relaxed again in cells eight times as large, in r²SCAN at the lower cutoff and with no new search. Some bare vacancies then gave their electrons to the band, and fell by 0.4 to 1.5 eV (30% of r²SCAN's gap or more), so the small cell can hold forms that a film wouldn't. They were all three neutral ones whose filled level lay within 0.3 eV of the conduction edge, three of 13 from there to 0.7, and seven of nine at +1 within 0.6, but none of 13 deeper forms. With electrons kept at the defect, 39 levels moved by 0.05 eV (root mean square; 4% of that gap), and 81 formation energies by 0.06, but 20 others, in which more than five atoms move over 0.5 Å, by 0.18 (15%). At the same structures, 16 r²SCAN levels differed in VASP by 0.04 eV, and 40 formation energies by 0.07 (root mean squares; 3 and 5% of the gap). From each method's conduction edge, 29 levels lay on average 0.57 eV higher in r²SCAN than in the RPA with G₀W₀'s edge, and 0.40 higher in HSE06 (19 and 14% of G₀W₀'s gap). DD-PBE0's and HISS's differed from the RPA's by 2 and 5% of it (root mean squares), though their gaps are 17% wider. Those tests were made before the hydroxyl was searched at −1. With about twice the starts its energy stayed within 0.05 eV at 17 of 24 sites, fell at six, by up to 0.3 eV (about 25% of r²SCAN's gap), and rose at one, by 0.4. A site then also starts from the whole cell's other minima, which lowered about one in eight, by a median of 0.3 eV and up to 1.2. Others may be missed by as much. In cells eight times as large, 20 forms with two electrons trapped beside one H were relaxed again too. Five of the nine whose filled level lay over r²SCAN's conduction edge or within 0.3 eV of it gave them to the band, but none of 11 deeper ones. With their electrons kept, their levels moved by 0.05 eV (root mean square; 3% of r²SCAN's gap). With the hydroxyl, 13 r²SCAN levels differed in VASP by 0.02 eV (2% of the gap), and 11 lay on average 0.57 eV over the RPA's, HSE06's 0.36 over, DD-PBE0's 0.04 under and HISS's 0.06 over (19, 12, 1 and 2% of G₀W₀'s gap). The correction for images puts its whole charge at the H, which by a model of two point charges lowers its level by about 0.02 eV.", "lab_check": "We found no measured thermodynamic level or formation energy of this defect in an amorphous film, so those and their trends with composition are unchecked. r²SCAN and HSE06 make H a shallow donor in crystalline ZnO, In₂O₃ and β-Ga₂O₃, as H or muonium is observed to be, while DD-PBE0 and HISS put its (+1/−1) level 0.3 eV under β-Ga₂O₃'s conduction edge. In dense amorphous InGaZnO₄ each method makes the lowest H⁺ stabler than the lowest H⁻ up to the conduction edge, in all eight cells, and in HSE06 no neutral atom was stable at any of 58 sites, as measured carriers and muons imply. A hydroxyl beside two trapped electrons, which was searched after that check, is stabler than the cell's lowest H⁺ at the edge in one of them in DD-PBE0 and HISS, and in none in r²SCAN or HSE06. With no bar set, H⁻'s filled level there (at the 50 or so sites where it stood out from the valence band) was on average 27% shallower in HSE06 than a measured state that grows with H but may be OH's, and 3 to 6% deeper in HISS and DD-PBE0. Five of hydrogen's harmonic wavenumbers in crystalline ZnO and In₂O₃ were 5.3% from measured ones in r²SCAN (root mean square, with the stretches' anharmonicity taken out), which just misses our bar of 5%. HSE06's gap of amorphous InGaZnO₄ is 21% under measured ones, and DD-PBE0's and HISS's are 8 to 9% over.", "cell": {"atoms": "In28 Ga14 Zn28 O91", "side_Å": 12.82, "film's_density_g/cm³": 6.03}, "site": "cell 6, site 117, an O that was chosen at random, apart from its cell's others", "cell's_gap_eV": {"r²SCAN": 1.3, "HSE06": 2.38, "DD-PBE0": 3.22, "HISS": 3.32, "HSE06, relaxed": 2.44}, "calculated_static_permittivity_in_the_correction": 13.2, "charges": [{"charge": "+1", "starting_structures": "54, of which 10 went to another place or bonding", "hydrogen_is": "a hydroxyl", "hydrogen": [{"nearest_O_Å": 0.998, "next_O_Å": 1.61, "between_those_O_Å": 2.61, "nearest_O's_metals": "Zn at 2.07 Å (4 O), In at 2.13 Å (6 O), In at 2.19 Å (5 O)", "Bader_charge_e": 0.61}], "from_the_chosen_site_Å": 1.04, "film's_change": {"furthest_move": "Zn by 0.26 Å"}, "atoms_within_3.5_Å_xyz": "H 0.00 0.00 0.00; O 0.16 0.70 -0.70; O -0.31 -1.09 1.14; Zn 1.93 1.36 0.14; Zn -1.42 -1.88 -0.39; In -0.93 2.35 0.26; In 0.48 -0.24 -2.58; O 2.53 -0.49 0.63; Ga 1.39 -1.82 1.40; O -2.27 0.96 1.09; Ga -1.57 -0.32 2.25; O 0.79 2.29 1.44; O -0.39 -2.15 -2.01; O 2.33 -1.22 -2.03", "H's_wavenumbers_cm⁻¹": [3039, 1198, 1065], "formation_energy_eV": {"r²SCAN": -1.02, "HSE06": -0.85, "DD-PBE0": -0.5, "HISS": -0.54, "HSE06, relaxed": -0.82}, "of_which_the_images'_correction_in_r²SCAN_eV": 0.12, "to_add_for_a_free_energy_eV": {"for its H, against 0.05 bar of H₂": {"100 °C": 0.45, "250 °C": 0.57}}}, {"charge": "0", "searched_without": "any start from the hydroxyl beside trapped electrons, which with one electron may be a form too, and the lowest", "starting_structures": "2, of which 2 gave electrons to the conduction band", "no_form": "r²SCAN found none here, and the hybrids weren't tried."}, {"charge": "−1", "searched_as": "H⁻ on metal", "starting_structures": "45, of which 10 went to another place or bonding and 6 gave electrons to the conduction band", "hydrogen_is": "H on metal", "hydrogen": [{"nearest_O_Å": 2.439, "its_metals": "Zn at 1.65 Å (3 O), Ga at 2.03 Å (4 O), Zn at 2.05 Å (4 O)", "Bader_charge_e": -0.46}], "from_the_chosen_site_Å": 3.18, "film's_change": {"furthest_move": "O by 1.62 Å", "move_over_0.5_Å": "2 O", "bonds_broken": "1 Zn–O", "bonds_made": "2 In–O and 1 Zn–O"}, "atoms_within_3.5_Å_xyz": "H 0.00 0.00 0.00; Zn -1.32 -0.44 0.89; Ga 1.42 1.32 0.59; Zn 0.22 0.89 -1.83; O 0.32 2.38 -0.44; O -0.55 -2.17 1.53; O 1.52 0.41 2.22; O -1.63 0.26 -2.22; O 2.72 0.41 -0.47; O 1.25 -0.84 -2.67; Ga 2.53 -1.19 -1.33; O 2.02 -2.44 -0.08; O -0.81 -2.86 -1.13; O -3.08 -0.90 0.12; O -2.24 0.73 2.22; Zn 0.68 -1.43 2.83; Ga 0.43 -3.36 0.19", "H's_wavenumbers_cm⁻¹": [1432, 783, 749], "highest_filled_Kohn–Sham_level_with_over_8%_on_H,_where_near_or_over_the_valence_edge_eV": {"r²SCAN": -1.05, "HSE06": -2.03, "DD-PBE0": -2.85, "HISS": -2.83, "HSE06, relaxed": -2.09}, "formation_energy_eV": {"r²SCAN": 1.56, "HSE06": 1.52, "DD-PBE0": 1.18, "HISS": 1.41, "HSE06, relaxed": 1.48}, "of_which_the_images'_correction_in_r²SCAN_eV": 0.09, "to_add_for_a_free_energy_eV": {"for its H, against 0.05 bar of H₂": {"100 °C": 0.3}}}, {"charge": "−1", "searched_as": "a hydroxyl beside two trapped electrons", "starting_structures": "97, of which 58 gave electrons to the conduction band, 14 went to another place or bonding and 1 trapped their charge elsewhere in the film. The structure given was relaxed from a minimum of another search in this cell", "hydrogen_is": "a hydroxyl", "hydrogen": [{"nearest_O_Å": 0.973, "next_O_Å": 2.33, "between_those_O_Å": 3.24, "nearest_O's_metals": "Zn at 2.02 Å (4 O), In at 2.09 Å (5 O)", "Bader_charge_e": 0.61}], "trapped_electrons": {"of_the_highest_filled_level": "In with 2 O has 28% (and gains 0.85 e), Zn with 4 O has 11% (and gains 0.20 e)", "closest_of_those_metals": "In–Zn at 2.87 Å, against 5.27 in the perfect film"}, "from_the_chosen_site_Å": 3.4, "film's_change": {"furthest_move": "In by 2.28 Å", "move_over_0.5_Å": "1 In", "bonds_broken": "2 In–O"}, "atoms_within_3.5_Å_xyz": "H 0.00 0.00 0.00; O -0.41 -0.09 -0.88; O 0.40 1.05 2.05; O 2.07 -1.14 0.13; In -0.95 1.75 -1.71; Zn -1.19 -1.78 -1.67; In 1.76 -1.26 -1.89; O -1.47 2.64 0.24; O 1.99 0.74 -2.35; O -0.81 -3.08 -0.20; Zn -1.24 2.10 2.17; O 1.67 2.88 0.14; In 1.25 -3.01 0.71; In -0.13 -0.50 3.35; O 0.73 -2.23 2.55", "H's_wavenumbers_cm⁻¹": [3610, 953, 546], "trapped_electrons'_Kohn–Sham_level_eV": {"r²SCAN": -0.25, "HSE06": -0.8, "DD-PBE0": -1.55, "HISS": -1.23, "HSE06, relaxed": -0.95}, "formation_energy_eV": {"r²SCAN": 0.55, "HSE06": 0.41, "DD-PBE0": 0.09, "HISS": 0.35, "HSE06, relaxed": 0.36}, "of_which_the_images'_correction_in_r²SCAN_eV": 0.07, "to_add_for_a_free_energy_eV": {"for its H, against 0.05 bar of H₂": {"100 °C": 0.43}}, "relaxed_at_+1,_in_r²SCAN_at_the_lower_cutoff": {"over_the_form_given_at_+1_eV": -0.05, "film's_furthest_atom_from_its_first_place_Å": 0.45}}], "level_(+1/−1)_from_the_conduction_edge_eV": {"r²SCAN": 0.79, "HSE06": 0.63, "DD-PBE0": 0.29, "HISS": 0.44, "HSE06, relaxed": 0.59}, "that_level_with_each_form_at_−1_eV": {"searched as H⁻ on metal": {"r²SCAN": 1.29, "HSE06": 1.19, "DD-PBE0": 0.84, "HISS": 0.97, "HSE06, relaxed": 1.15}, "searched as a hydroxyl beside two trapped electrons": {"r²SCAN": 0.79, "HSE06": 0.63, "DD-PBE0": 0.29, "HISS": 0.44, "HSE06, relaxed": 0.59}}, "stable_charge_at_the_conduction_edge,_before_any_hop": {"r²SCAN": "+1", "HSE06": "+1", "DD-PBE0": "+1", "HISS": "+1", "HSE06, relaxed": "+1"}, "those_methods_agree_on_it": true, "repeats": [{"method": "Exact exchange with RPA correlation in our DFT code, on r²SCAN's orbitals, with a screening cutoff of 200 eV and at the same k-point and structures. The program warns of so coarse a mesh, but in one InGaZnO₄ cell a 2×2×2 one moved a level and two barriers by under 0.01 eV (about 1% of a barrier). The gap and the edge are G₀W₀'s, on r²SCAN, with a 2×2×2 mesh and a screening cutoff of 100 eV, and the images' correction is r²SCAN's.", "cell's_gap_eV": 2.65, "level_(+1/−1)_with_the_first_form_at_−1,_from_the_conduction_edge_eV": 0.78}], "notes": ["In the second form at −1, in r²SCAN, the highest filled level lies over the conduction edge or within 0.3 eV of it, so in a larger cell the band may take its electrons."], "note_on_the_runs": "A run of rough relaxations has up to four, with the time of all and the steps of the longest.", "run_times": ["rough r²SCAN relaxations of a search, in our DFT code, 31 runs (161 to 162 atoms): 39 to 548 s each on 8 vCPUs (AMD EPYC, Intel Xeon).", "relaxations with a learned potential, and not DFT, 2 runs (162 atoms): 5 to 7 s each on one shared H100.", "r²SCAN relaxation and single point, in our DFT code, 4 runs (161 to 162 atoms): 221 to 303 s each on 8 vCPUs (AMD EPYC).", "single points in HSE06, DD-PBE0, HISS, with the search for lower states, in our DFT code, 3 runs (161 to 162 atoms): 42 to 51 s each on one H200.", "HSE06 relaxation and single point, in our DFT code, 3 runs (161 to 162 atoms): 20 to 33 s each on one H200.", "r²SCAN force constants by finite differences, in our DFT code, 3 runs (162 atoms): 201 to 457 s each on 8 vCPUs (AMD EPYC).", "the molecule H₂ in each method, in our DFT code (2 atoms): 104 s on one H200.", "rough r²SCAN relaxations of a search, in our DFT code, 27 runs (161 to 162 atoms): 89 to 2,278 s each on 4 vCPUs (AMD EPYC, Intel Xeon).", "single points in HSE06, DD-PBE0, HISS, with the search for lower states, in our DFT code (162 atoms): 55 s on one H100.", "HSE06 relaxation and single point, in our DFT code (162 atoms): 30 s on one H100.", "single point with r²SCAN, then GW, in our DFT code (161 atoms): 39 s on one H200.", "single point with r²SCAN, then the RPA, in our DFT code, 2 runs (162 atoms): 82 to 92 s each on one H200.", "r²SCAN relaxation and single point, in our DFT code (161 atoms): 12 s on one H200.", "single points in r²SCAN, HSE06, DD-PBE0, HISS, with the search for lower states, in our DFT code (161 atoms): 153 s on one H200.", "single points in HSE06, with the search for lower states, in our DFT code (161 atoms): 38 s on one H200."]}